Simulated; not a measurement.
{"formula": "Ba2Gd(BO3)2Cl", "space_group": "P2_1/m", "property": "phonon spectrum", "method": {"name": "harmonic phonons by finite displacements in r²SCAN", "program": "The DFT code for the forces and phonopy 4.13 for the interpolation, with our own scripts for the force constants and sums", "known_error": "In our tests of r²SCAN on magnetic insulators, mostly with a U, the highest optical frequency at Γ, without any longitudinal shift, was typically 1% from the measured one and at worst 35% (17 crystals), and the entropy, which lacks the spins' part, up to 22% too low (4)."}, "notes": ["The force constants are from frozen waves at 8 distinct wavevectors, on a superlattice that is at least 10 Å across.", "The LO–TO splitting is from Born charges and ε∞ found by perturbation theory with PBEsol, on the crystal as relaxed in PBEsol, so the longitudinal modes and the highest frequency are less sure than the rest.", "The optical frequencies at Γ are without the shift of the longitudinal modes.", "The sums over the modes are given whether or not the crystal survives to each temperature, and leave out anharmonicity, thermal expansion and the spins' part.", "An instability between the calculated wavevectors could be missed, as could a weak one to a uniform strain.", "The Debye temperature is that of a Debye spectrum with the same mean frequency, and can lie far from the usual one, which rests on the sound waves.", "The dispersion's lines are in the reciprocal axes of the conventional cell, and run from Γ up to the wave that doubles the primitive cell. A point with * is interpolated, which is least sure for the lowest branches, and can make a real mode imaginary. At ζ = 0 the longitudinal modes have their shift for that direction.", "Wavevectors q are in the reciprocal axes of the conventional cell.", "The remaining notes are on the crystal's structure and ground state.", "The gap in r²SCAN is typically 20 to 30% too narrow, by our tests.", "r²SCAN can choose the wrong magnetic order, or give one to a crystal that really has none."], "structure": {"cell": {"a": 6.478, "b": 5.336, "c": 11.384, "beta": 95.91}, "sites": [["Ba", "2e", 0.0939, 0.25, 0.2084], ["Ba", "2e", 0.3413, 0.25, 0.5735], ["Gd", "2e", 0.3461, 0.25, 0.9114], ["B", "2e", 0.6249, 0.25, 0.2778], ["B", "2e", 0.7894, 0.25, 0.9246], ["O", "2e", 0.4748, 0.25, 0.3545], ["O", "2e", 0.9902, 0.25, 0.9023], ["O", "4f", 0.2893, 0.5292, 0.7584], ["O", "4f", 0.3227, 0.5306, 0.0673], ["Cl", "2e", 0.8497, 0.25, 0.5848]], "relaxed_in": "r²SCAN", "starting_structure": "a calculated one from the Materials Project"}, "values": {"has_imaginary_modes": false, "highest_frequency_cm-1": 1420, "optical_frequencies_at_gamma_cm-1": [49, 52, 53, 59, 68, 80, 80, 80, 84, 96, 96, 97, 100, 110, 114, 122, 123, 133, 135, 144, 146, 152, 157, 157, 167, 170, 175, 195, 200, 200, 220, 229, 233, 236, 240, 247, 254, 256, 269, 293, 300, 315, 316, 333, 346, 563, 578, 580, 588, 595, 600, 639, 654, 744, 744, 755, 758, 940, 942, 954, 963, 1181, 1200, 1207, 1209, 1267, 1281, 1335, 1344], "highest_longitudinal_frequency_at_gamma_cm-1": 1394, "frequencies_at_zone_boundary_cm-1": {"q = (0, 0, 1/2)": [27, 30, 33, 38, 53, 58, 60, 68, 78, 79, 85, 86, 87, 90, 97, 103, 109, 112, 126, 126, 135, 140, 146, 148, 152, 156, 162, 170, 172, 176, 196, 198, 206, 220, 229, 234, 235, 247, 253, 254, 270, 274, 293, 315, 316, 331, 347, 357, 563, 578, 580, 588, 594, 602, 640, 654, 744, 752, 759, 759, 941, 942, 955, 963, 1181, 1200, 1208, 1209, 1282, 1291, 1335, 1344], "q = (0, 1/2, 0)": [44, 44, 60, 60, 66, 66, 79, 79, 81, 81, 90, 90, 95, 95, 102, 102, 115, 115, 126, 126, 136, 136, 152, 152, 156, 156, 179, 179, 185, 185, 190, 190, 214, 214, 236, 236, 247, 247, 268, 268, 279, 279, 294, 294, 298, 298, 358, 358, 584, 584, 592, 592, 598, 598, 642, 642, 742, 742, 751, 751, 935, 935, 951, 951, 1217, 1217, 1256, 1256, 1276, 1276, 1333, 1333], "q = (1/2, 0, 0)": [45, 46, 60, 61, 62, 67, 70, 72, 77, 86, 91, 92, 98, 102, 103, 107, 113, 115, 124, 136, 138, 143, 146, 156, 160, 162, 164, 169, 170, 180, 202, 208, 221, 223, 230, 232, 234, 234, 254, 258, 264, 267, 295, 299, 306, 308, 347, 381, 573, 576, 579, 582, 596, 604, 626, 639, 742, 744, 755, 757, 941, 941, 958, 966, 1181, 1197, 1209, 1210, 1282, 1284, 1346, 1418], "q = (1/2, 0, 1/2)": [47, 51, 60, 62, 66, 66, 70, 72, 73, 82, 86, 96, 97, 101, 102, 109, 110, 119, 122, 133, 141, 145, 147, 155, 160, 162, 167, 170, 170, 180, 202, 208, 215, 221, 224, 232, 235, 235, 244, 253, 268, 291, 293, 295, 304, 307, 347, 381, 573, 576, 579, 582, 598, 602, 626, 639, 742, 745, 754, 758, 940, 942, 958, 966, 1181, 1197, 1209, 1210, 1276, 1288, 1344, 1420], "q = (0, 1/2, 1/2)": [50, 50, 59, 59, 67, 67, 72, 72, 84, 84, 90, 90, 98, 98, 100, 100, 118, 118, 127, 127, 134, 134, 150, 150, 154, 154, 183, 183, 184, 184, 190, 190, 218, 218, 234, 234, 246, 246, 268, 268, 278, 278, 294, 294, 298, 298, 358, 358, 583, 583, 594, 594, 596, 596, 642, 642, 742, 742, 751, 751, 935, 935, 951, 951, 1218, 1218, 1255, 1255, 1276, 1276, 1332, 1332], "q = (1/2, 1/2, 0)": [52, 52, 68, 68, 74, 74, 79, 79, 85, 85, 93, 93, 106, 106, 112, 112, 118, 118, 130, 130, 147, 147, 149, 149, 166, 166, 171, 171, 190, 190, 204, 204, 212, 212, 237, 237, 239, 239, 269, 269, 277, 277, 293, 293, 301, 301, 368, 368, 582, 582, 596, 596, 598, 598, 621, 621, 741, 741, 751, 751, 935, 935, 954, 954, 1214, 1214, 1243, 1243, 1265, 1265, 1369, 1369], "q = (1/2, 1/2, 1/2)": [62, 62, 64, 64, 72, 72, 77, 77, 84, 84, 93, 93, 98, 98, 110, 110, 124, 124, 134, 134, 145, 145, 150, 150, 167, 167, 172, 172, 186, 186, 205, 205, 212, 212, 234, 234, 244, 244, 269, 269, 276, 276, 293, 293, 301, 301, 368, 368, 583, 583, 593, 593, 600, 600, 621, 621, 741, 741, 751, 751, 935, 935, 954, 954, 1214, 1214, 1244, 1244, 1265, 1265, 1369, 1369]}, "dispersion_cm-1": {"(ζ, 0, 0)": {"ζ = 0": [0, 0, 0, 50, 52, 53, 59, 68, 80, 80, 80, 84, 96, 96, 97, 101, 110, 114, 122, 123, 133, 135, 144, 152, 157, 157, 162, 170, 173, 175, 195, 200, 207, 220, 229, 236, 240, 245, 247, 254, 269, 284, 293, 315, 316, 327, 346, 354, 563, 578, 580, 588, 595, 602, 639, 655, 744, 746, 756, 758, 940, 942, 954, 963, 1181, 1200, 1207, 1209, 1281, 1288, 1335, 1388], "ζ = 1/4*": [28, 32, 51, 53, 60, 64, 69, 71, 76, 83, 88, 91, 92, 97, 102, 102, 116, 118, 125, 126, 134, 143, 143, 146, 157, 159, 164, 169, 171, 178, 198, 207, 211, 224, 226, 234, 238, 239, 253, 253, 268, 275, 294, 305, 311, 319, 340, 374, 567, 578, 579, 585, 596, 603, 632, 648, 743, 744, 755, 758, 940, 942, 956, 964, 1181, 1198, 1208, 1210, 1278, 1288, 1341, 1404], "ζ = 1/2": [45, 46, 60, 61, 62, 67, 70, 72, 77, 86, 91, 92, 98, 102, 103, 107, 113, 115, 124, 136, 138, 143, 146, 156, 160, 162, 164, 169, 170, 180, 202, 208, 221, 223, 230, 232, 234, 234, 254, 258, 264, 267, 295, 299, 306, 308, 347, 381, 573, 576, 579, 582, 596, 604, 626, 639, 742, 744, 755, 757, 941, 941, 958, 966, 1181, 1197, 1209, 1210, 1282, 1284, 1346, 1418]}, "(0, ζ, 0)": {"ζ = 0": [0, 0, 0, 49, 53, 53, 59, 68, 80, 80, 80, 96, 96, 97, 100, 110, 110, 114, 122, 123, 133, 135, 144, 146, 152, 157, 157, 167, 175, 179, 195, 200, 200, 220, 233, 236, 240, 247, 253, 254, 256, 272, 300, 315, 316, 333, 346, 352, 564, 578, 580, 588, 595, 600, 639, 654, 744, 744, 755, 758, 940, 942, 954, 963, 1199, 1200, 1209, 1267, 1277, 1281, 1335, 1344], "ζ = 1/4*": [27, 47, 50, 51, 56, 64, 68, 77, 78, 84, 87, 88, 90, 101, 105, 110, 112, 119, 123, 124, 133, 139, 148, 152, 155, 157, 165, 170, 170, 187, 194, 195, 203, 221, 236, 241, 244, 246, 257, 260, 265, 281, 287, 301, 310, 321, 339, 364, 572, 586, 588, 589, 595, 597, 640, 648, 743, 743, 752, 754, 938, 938, 952, 957, 1208, 1211, 1233, 1265, 1269, 1286, 1331, 1339], "ζ = 1/2": [44, 44, 60, 60, 66, 66, 79, 79, 81, 81, 90, 90, 95, 95, 102, 102, 115, 115, 126, 126, 136, 136, 152, 152, 156, 156, 179, 179, 185, 185, 190, 190, 214, 214, 236, 236, 247, 247, 268, 268, 279, 279, 294, 294, 298, 298, 358, 358, 584, 584, 592, 592, 598, 598, 642, 642, 742, 742, 751, 751, 935, 935, 951, 951, 1217, 1217, 1256, 1256, 1276, 1276, 1333, 1333]}, "(0, 0, ζ)": {"ζ = 0": [0, 0, 0, 51, 52, 53, 59, 68, 80, 80, 84, 91, 96, 96, 97, 101, 110, 114, 122, 123, 135, 141, 144, 152, 154, 157, 157, 170, 171, 175, 195, 200, 204, 220, 229, 236, 240, 244, 247, 254, 269, 278, 293, 315, 316, 332, 346, 354, 563, 578, 580, 588, 595, 601, 639, 654, 744, 753, 758, 758, 940, 942, 955, 963, 1181, 1200, 1207, 1209, 1281, 1289, 1335, 1345], "ζ = 1/4*": [16, 16, 30, 44, 45, 57, 63, 72, 76, 79, 86, 88, 92, 92, 99, 101, 110, 113, 123, 125, 135, 140, 145, 148, 155, 156, 159, 171, 171, 175, 195, 199, 205, 220, 229, 236, 236, 247, 250, 254, 269, 276, 293, 315, 316, 331, 346, 355, 563, 578, 580, 588, 594, 601, 640, 654, 744, 752, 758, 759, 940, 942, 955, 963, 1181, 1200, 1208, 1209, 1282, 1290, 1335, 1344], "ζ = 1/2": [27, 30, 33, 38, 53, 58, 60, 68, 78, 79, 85, 86, 87, 90, 97, 103, 109, 112, 126, 126, 135, 140, 146, 148, 152, 156, 162, 170, 172, 176, 196, 198, 206, 220, 229, 234, 235, 247, 253, 254, 270, 274, 293, 315, 316, 331, 347, 357, 563, 578, 580, 588, 594, 602, 640, 654, 744, 752, 759, 759, 941, 942, 955, 963, 1181, 1200, 1208, 1209, 1282, 1291, 1335, 1344]}}, "density_of_states": {"bin_width_cm-1": 100, "percent_of_modes": [19, 24, 18, 6, 0, 8, 3, 6, 0, 6, 0, 1, 8, 3, 0]}, "mean_frequency_cm-1": 414, "mean_frequency_by_element_cm-1": {"Ba": 93, "Gd": 143, "B": 897, "O": 454, "Cl": 121}, "debye_temperature_of_the_mean_frequency_K": 794, "widest_gap_cm-1": 215, "branch_groups": [{"branches": 48, "range_cm-1": [0, 381], "kinetic_energy_percent": {"O": 45, "Ba": 25, "Cl": 12, "Gd": 12}}, {"branches": 6, "range_cm-1": [563, 604], "kinetic_energy_percent": {"O": 90}}, {"branches": 2, "range_cm-1": [621, 655], "kinetic_energy_percent": {"O": 90}}, {"branches": 4, "range_cm-1": [741, 762], "kinetic_energy_percent": {"B": 78, "O": 21}}, {"branches": 2, "range_cm-1": [935, 943], "kinetic_energy_percent": {"O": 100}}, {"branches": 2, "range_cm-1": [951, 966], "kinetic_energy_percent": {"O": 99}}, {"branches": 6, "range_cm-1": [1181, 1305], "kinetic_energy_percent": {"B": 74, "O": 26}}, {"branches": 2, "range_cm-1": [1330, 1420], "kinetic_energy_percent": {"B": 72, "O": 28}}], "zero_point_energy_meV_per_atom": 77.0, "vibrational_free_energy_meV_per_atom": {"50 K": 77, "100 K": 74, "200 K": 60, "298 K": 39, "600 K": -60, "1000 K": -244}, "vibrational_entropy_J_per_K_mol_atoms": {"50 K": 2.8, "100 K": 8.3, "200 K": 17.3, "298 K": 24.0, "600 K": 38.1, "1000 K": 49.9}, "isochoric_heat_capacity_J_per_K_mol_atoms": {"50 K": 5.3, "100 K": 10.5, "200 K": 15.4, "298 K": 18.0, "600 K": 22.0, "1000 K": 23.7}, "isochoric_specific_heat_at_298_K_J_per_g_K": 0.37, "mean_on_site_force_constant_N_per_m": {"Ba": 89, "Gd": 246, "B": 617, "O": 296, "Cl": 35}, "rms_displacement_along_one_axis_at_298_K_Å": {"Ba": 0.102, "Gd": 0.074, "B": 0.086, "O": 0.109, "Cl": 0.146}, "rms_displacement_along_one_axis_at_0_K_Å": {"Ba": 0.04, "Gd": 0.031, "B": 0.054, "O": 0.063, "Cl": 0.067}, "rms_displacement_by_axis_at_298_K_Å": {"Ba": {"a": 0.098, "b": 0.102, "c": 0.104}, "Gd": {"a": 0.068, "b": 0.069, "c": 0.084}, "B": {"a": 0.081, "b": 0.085, "c": 0.091}, "O": {"a": 0.1, "b": 0.102, "c": 0.121}, "Cl": {"a": 0.115, "b": 0.15, "c": 0.171}}}, "ground_state": {"method": "r²SCAN", "program": "dft", "energy_above_hull_meV_per_atom": 0, "magnetic_order": "antiferromagnetic"}, "notes_on_the_results": {"notes": ["The zone's boundary is listed only where a wave doubles the cell. The softest mode there has 43% of its kinetic energy on Ba, 36% on Gd and 17% on O, and moves the atoms mostly along b.", "The forces are those of its calculated antiferromagnetic order at 0 K."]}, "run_times": {"this_property": ["r²SCAN single point, 183 runs (spin-polarised): from 18 s (24 atoms, 32 k-points) to 71 s (48 atoms, 16 k-points) on 16 vCPUs, summing to 1.8 h.", "PBEsol single point (24 atoms, 24 k-points, spin-polarised): 24 s on 4 vCPUs (AMD EPYC).", "PBEsol single point (24 atoms, 108 k-points, spin-polarised): 26 s on 16 vCPUs (AMD EPYC).", "PBEsol relaxation (24 atoms, 24 k-points, spin-polarised, 7 steps): 27 s on 16 vCPUs (AMD EPYC).", "PBEsol single point with band energies, 3 runs (24 atoms, 108 k-points, spin-polarised): from 33 s (bands at 20 k-points) to 36 s (bands at 27 k-points) on 16 vCPUs (AMD EPYC), summing to 1.7 min.", "PBEsol DFPT permittivity and Born charges with their ground state (24 atoms, 24 k-points, further k-points of its own for the field's response, spin-polarised): 1.7 min on 16 vCPUs (AMD EPYC).", "phonopy, phonon spectrum and thermal properties from given force constants (24 atoms): 13 s on 4 vCPUs (Intel Xeon).", "phonopy, phonon density of states from given force constants (24 atoms): 4 s on 4 vCPUs (Intel Xeon).", "phonopy, phonon dispersion from given force constants (24 atoms): 2 s on 4 vCPUs (Intel Xeon).", "Together these used 30 vCPU-hours."]}}